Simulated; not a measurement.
{"formula": "KCuNpS3", "space_group": "Cmcm", "property": "Mössbauer parameters", "of": {"nucleus": "237Np"}, "method": {"name": "r²SCAN", "program": "dft", "known_error": "In our tests its isomer shifts missed 6 measured ones by 6 mm/s on average, of a range of 92."}, "notes": ["The parameters are for atoms at rest. They are calculated with harder PAW data than usual. Velocities are for the γ ray of 59.54 keV. The coupling is eQVzz, for the ground level's tabulated quadrupole moment Q of +3886 mb (Stone, IAEA, INDC(NDS)-0833, 2021).", "The isomer shift is against NpAl₂, from the density at the nucleus by a straight line that is fitted to the measured shifts of 6 sites. So few sites, of which only one is in a metal, make the known error itself unsure. The one of Np(VI) was missed by 16 mm/s when it was left out of the fit. We haven't compared this nucleus's calculated couplings with measured ones.", "Spin–orbit coupling is left out, which can move the gradients at and beside Np. In our tests it moved some heavy elements' by next to nothing, and Bi's in Bi₂Se₃ by over half.", "The gradients are those of the magnetic state, whose order, uneven filling of the orbitals or slight distortion can give a site a gradient or an asymmetry that the structure's symmetry forbids.", "The remaining notes are on the crystal's structure and ground state.", "A partly filled 5f shell has several states in r²SCAN, and a calculation can end in one that is up to 0.1 eV per atom above the lowest, with another gap and another ranking of the magnetic orders.", "The ground state's moments on neptunium are the spins alone, without the orbital moments that spin–orbit coupling brings. The real moments on neptunium, and their order, may be quite different, or they may vanish.", "r²SCAN puts the filled 5f levels of neptunium too high and the empty ones too low, so the real gap may be much wider than r²SCAN's.", "r²SCAN can choose the wrong magnetic order, or give one to a crystal that really has none."], "caution": "The crystal's structure or ground state is in some doubt; see the notes after the results.", "structure": {"cell": {"a": 3.982, "b": 13.916, "c": 10.31}, "sites": [["K", "4c", 0, 0.2569, 0.25], ["Cu", "4c", 0, 0.5329, 0.25], ["Np", "4a", 0, 0, 0], ["S", "4c", 0, 0.939, 0.25], ["S", "8f", 0, 0.3768, 0.5644]], "relaxed_in": "r²SCAN", "starting_structure": "a measured one from the Crystallography Open Database"}, "values": {"sites": {"Np": {"isomer_shift_mm_per_s": 1, "quadrupole_coupling_mm_per_s": null}}}, "ground_state": {"method": "r²SCAN", "program": "dft", "energy_above_hull_meV_per_atom": 0, "magnetic_order": "ferromagnetic", "kind_of_order_is_decided_in_this_method": false}, "notes_on_the_results": {"notes": ["At Np the calculation gives a quadrupole coupling eQVzz of +28.77 mm/s, from Vzz = +14.7 at 40° to its shortest bond (to S) and η = 0.79, with Vzz in 10²¹ V/m².", "No quadrupole coupling is given as a value, since the f shell may be partly filled, and this calculation can't be relied on for which of its orbitals are filled.", "No hyperfine field is given, since at Np it usually comes mostly from the 5f electrons' orbital moment, which needs spin–orbit coupling.", "The remaining notes are on the crystal's structure and ground state.", "The magnetic order is undecided, since the states that were compared may fill their orbitals differently.", "An earlier run with moments ended about 31 meV per atom below the ground state that is given, in a state of the electrons that the final runs didn't find again. So the crystal's energy is probably too high by about that, and the differences between its magnetic orders are in doubt."]}, "run_times": {"this_property": ["r²SCAN single point with electric field gradients (12 atoms, 144 k-points, spin-polarised, 800 eV cutoff): 5.0 min on 16 vCPUs (AMD EPYC)."]}}